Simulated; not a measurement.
{"formula": "In0.631Ga0.369P", "space_group": "F-43m", "property": "random alloy", "of": {"alloy": "In1-xGaxP", "x": 0.369}, "method": {"name": "r²SCAN+rVV10 on a special quasirandom cell of 130 atoms, at 0 K and without the entropy of mixing; the gap is HSE06's without spin–orbit coupling, self-consistent on one k-point, plus what a dense mesh adds in the end members, and with degenerate band edges averaged", "program": "The DFT code, and icet 4.0 for the arrangement", "known_error": "In our tests on 14 alloys of tetrahedral semiconductors, the gap (with spin–orbit coupling, where that was calculated) was on average 0.2 eV narrower than the measured one (mostly at low temperature); outside the nitrides the bowing was on average 0.1 eV off, and usually too small; and six alloys' interaction parameters lay on average 0.03 eV from those fitted to phase diagrams, usually above."}, "notes": ["The gap with spin–orbit coupling is HSE06's, less the 0.03 eV that the coupling takes from the end members' gaps in r²SCAN+rVV10, in proportion.", "The distances are means over each shared site's 4 nearest atoms.", "Our list of phases has no other structure of this formula, so none was compared."], "values": {"band_gap_eV": 1.8, "band_gap_with_spin_orbit_eV": 1.77, "gap_type": "direct", "valence_top_at": "Γ", "conduction_bottom_at": "Γ", "gaps_to_the_conduction_edge_at_other_points_eV": {"L": 2.25}, "bowing_at_this_x_eV": 0.67, "end_members_gaps_in_this_structure_eV": {"InP": 1.42, "GaP": 2.25}, "mixing_energy_meV_per_atom": 19.6, "interaction_parameter_eV_per_shared_site": 0.169, "formation_energy_eV_per_atom": -0.393, "density_g_per_cm3": 4.59, "volume_Å3_per_atom": 23.36, "volume_above_vegards_law_percent": -0.1, "mean_nearest_neighbour_distances_Å": {"In–P": 2.53, "Ga–P": 2.38}}, "structure": {"cell": {"a": 5.717}, "sites": [[{"In": 0.631, "Ga": 0.369}, "4a", 0, 0, 0], ["P", "4c", 0.25, 0.25, 0.25]], "relaxed_in": "r²SCAN+rVV10", "starting_structure": "one between the relaxed InP and GaP, both begun in the structure of InP, which is a measured one from the Crystallography Open Database"}, "ground_state": {"method": "r²SCAN+rVV10", "program": "dft", "energy_above_hull_meV_per_atom": 20}, "notes_on_the_results": {"notes": ["The bowing is of the gap at Γ, which is 1.42 eV in InP and 2.87 in GaP.", "The structure is the supercell's average, in InP's symmetry, and the atoms lie up to 0.24 Å from its sites. A learned potential took the relaxation's first steps, and DFT finished it.", "The formation energy is relative to fcc In, α-Ga and black P (measured enthalpies start from red P or else from white P, which lies higher)."]}, "run_times": {"this_property": ["r²SCAN+rVV10 single point, 6 runs (2 atoms): from 2 s (9×9×9 k-mesh) to 16 s (520 k-points) on 4 vCPUs, summing to 41 s.", "r²SCAN+rVV10 relaxation, 2 runs (2 atoms, 6×6×6 k-mesh, 4 steps): 4 to 5 s each on 4 vCPUs.", "r²SCAN+rVV10 relaxation (130 atoms, 2×2×2 k-mesh, 4 steps): 36 min on 16 vCPUs (Intel Xeon).", "r²SCAN+rVV10 single point with band energies, 7 runs (2 atoms): from 2 s (6×6×6 k-mesh, bands at 45 k-points) to 9 s (65 k-points, bands at 5 k-points) on 4 vCPUs, summing to 29 s.", "r²SCAN+rVV10 single point with band energies (130 atoms, 1 k-point, bands at 9 k-points): 9.7 min on 16 vCPUs (AMD EPYC).", "The learned potential PET-MAD, relaxations of the shaken end members, with the choice of their supercell (130 atoms): 2.2 min on 4 vCPUs (AMD EPYC).", "HSE06 single point with band energies, 4 runs (2 atoms, bands at 5 k-points): from 7 s (6×6×6 k-mesh) to 34 s (7×7×7 k-mesh) on 16 vCPUs (AMD EPYC), summing to 81 s.", "icet and the learned potential PET-MAD, search for a special quasirandom structure, and its relaxation to start DFT from (130 atoms): 62 s on 4 vCPUs (AMD EPYC).", "r²SCAN+rVV10+SOC single point with band energies, 2 runs (2 atoms, 65 k-points, bands at 5 k-points): 17 to 19 s each on 4 vCPUs (Intel Xeon).", "HSE06 single point with unfolded bands (130 atoms, 1 k-point, bands at 3 k-points): 71 min on 32 vCPUs (Intel Xeon).", "Together these used 51 vCPU-hours.", "Its runs, timed or not, include those on its pure end members."]}}